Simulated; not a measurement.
{"formula": "LiInThTe3", "space_group": "Cmcm", "property": "orbital make-up of the electronic states", "method": {"name": "r²SCAN+rVV10, with Löwdin's projections of the states", "program": "our DFT code", "known_error": "In our tests on 61 crystals, our DFT code and VASP agreed within 0.05 eV on a centre and 1 point on a share nine times in ten, but another choice of orbitals often changes a share by 10 to 60% of itself, and typically moves a centre by 0.1 eV, or by 0.3 for an early metal's d and 0.7 for a metal's p."}, "notes": ["Our DFT code projects the states on free atoms' orbitals, made orthogonal by Löwdin's method, and our own script averages over energy, so counts and shares are approximate.", "A shell's centre is the mean energy of the middle 80% of its filled states, over all its element's atoms, and its marks are the means around their 10% and 90% points. Its count includes its share of the bonds, so a formally empty shell has one too.", "The shares of the highest filled and the lowest empty state are means over any states that are degenerate with them. Those within 0.3 eV can differ, since a flatter band nearby can outweigh that state.", "In reality the 5f states of Th are much changed by spin–orbit coupling and by correlation, which are left out, so their figures are only a rough guide.", "The rest of the states lies in shells that aren't named, such as most elements' outer s, or in no orbital, as between the atoms. Most metals' empty p shells aren't projected on, so their neighbours' counts and shares take in part of that weight.", "The d shell of Th is wide enough to take in part of the neighbours' states, so its weight in the filled states can be too high.", "The f shell of Th is empty in the free atom, so its count is mixed in from other states, and its weight in the filled states depends much on the projection.", "r²SCAN puts the empty f levels of Th too low, so their share of the lowest empty states can be too high.", "These states are calculated without spin–orbit coupling, which would split In 5p, Te 5p, Th 5f and Th 6d.", "The remaining notes are on the crystal's structure and ground state.", "The gap in r²SCAN+rVV10 is typically 20 to 30% too narrow, by our tests."], "structure": {"cell": {"a": 4.527, "b": 14.728, "c": 11.78}, "sites": [["Li", "4c", 0, 0.4646, 0.25], ["In", "4c", 0, 0.7458, 0.25], ["Th", "4a", 0, 0, 0], ["Te", "4c", 0, 0.0745, 0.25], ["Te", "8f", 0, 0.3605, 0.0576]], "relaxed_in": "r²SCAN+rVV10", "starting_structure": "a calculated one from the Open Quantum Materials Database"}, "values": {"filled_shells": {"In 5s": {"electrons_per_atom": 1.9, "centre_eV": -3.24, "lower_mark_eV": -4.8, "upper_mark_eV": -0.6}, "In 5p": {"electrons_per_atom": 1.0, "centre_eV": null, "lower_mark_eV": null, "upper_mark_eV": -1.4}, "Th 6d": {"electrons_per_atom": 2.4, "centre_eV": null, "lower_mark_eV": null, "upper_mark_eV": -1.2}, "Th 5f": {"electrons_per_atom": 0.6, "centre_eV": -1.33, "lower_mark_eV": -3.8, "upper_mark_eV": -0.6}, "Te 5s": {"electrons_per_atom": 1.7, "centre_eV": -10.45, "lower_mark_eV": -10.9, "upper_mark_eV": -9.0}, "Te 5p": {"electrons_per_atom": 4.5, "centre_eV": -2.0, "lower_mark_eV": -3.6, "upper_mark_eV": -0.9}}, "shares_within_0.3_eV_of_the_valence_band_top_percent": {"Te 5p": 58, "In 5s": 25, "Th 5f": 9, "Th 6d": 3, "Te 5s": 2, "In 5p": 1, "the rest": 2}, "shares_within_0.3_eV_of_the_conduction_band_bottom_percent": {"Th 6d": 60, "In 5p": 12, "Th 5f": 12, "Te 5p": 7, "Te 5s": 1, "the rest": 8}, "shares_of_the_highest_filled_state_percent": {"Te 5p": 55, "In 5s": 32, "Th 5f": 9, "Te 5s": 1, "the rest": 2}, "shares_of_the_lowest_empty_state_percent": {"Th 6d": 70, "Te 5p": 11, "Te 5s": 3, "In 5p": 2, "the rest": 14}}, "ground_state": {"method": "r²SCAN+rVV10", "program": "our DFT code", "energy_above_hull_meV_per_atom": 57, "magnetic_order": "none"}, "notes_on_the_results": {"notes": ["Part of In 5p lies far down, among the s bands, which pull its lower mark down to −10.5 eV, and can pull its centre too, which comes out at −3.63 eV, so neither is given as a value.", "Part of Th 6d lies far down, among the s bands, which pull its lower mark down to −9.3 eV, and can pull its centre too, which comes out at −2.96 eV, so neither is given as a value.", "Energies are from the valence-band top, and states are counted down to −12 eV, or −17 for In 5s, In 5p, Th 6d, Te 5s and Te 5p. A shell may have gaps between its marks, so its centre is a mean and needn't be a level. Weight in a distant band can pull a mark far out, and the centre too."]}, "run_times": {"this_property": ["Our DFT code, r²SCAN+rVV10 single point with density of states (12 atoms, 108 k-points, 845-point k-mesh for the density of states): 22 s on 16 vCPUs (AMD EPYC)."]}}